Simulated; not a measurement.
{"formula": "BaInVF6", "space_group": "P3m1", "property": "phonon spectrum", "method": {"name": "harmonic phonons by finite displacements in r²SCAN+U", "program": "The DFT code for the forces and phonopy 4.13 for the interpolation, with our own scripts for the force constants and sums", "known_error": "In our tests of r²SCAN on magnetic insulators, mostly with a U, the highest optical frequency at Γ, without any longitudinal shift, was typically 1% from the measured one and at worst 35% (17 crystals), and the entropy, which lacks the spins' part, up to 22% too low (4)."}, "notes": ["The force constants are from frozen waves at 4 distinct wavevectors, on a superlattice that is at least 9 Å across.", "The LO–TO splitting is from Born charges and ε∞ found by perturbation theory with PBEsol+U, on the crystal as relaxed in PBEsol+U, with a U of 2.4 eV on V, so the longitudinal modes and the highest frequency are less sure than the rest.", "The optical frequencies at Γ are without the shift of the longitudinal modes.", "On a superlattice under 10 Å across the displacements may be off by 5% or more, since it has few of the long waves on which they rest.", "The sums over the modes are given whether or not the crystal survives to each temperature, and leave out anharmonicity, thermal expansion and the spins' part.", "An instability between the calculated wavevectors could be missed, as could a weak one to a uniform strain.", "The Debye temperature is that of a Debye spectrum with the same mean frequency, and can lie far from the usual one, which rests on the sound waves.", "The dispersion's lines are in the reciprocal axes of the conventional cell, and run from Γ up to the wave that doubles the primitive cell. A point with * is interpolated, which is least sure for the lowest branches, and can make a real mode imaginary. At ζ = 0 the longitudinal modes have their shift for that direction. On a superlattice under 10 Å across, a low mode with * can be off by half or more, as one was in our test of HfVGe.", "The remaining notes are on the crystal's structure and ground state.", "In our tests on five chlorides and bromides, the gap in r²SCAN with a U was up to 1.5 eV too narrow. We have tested no fluoride, whose gap may be several eV too narrow.", "r²SCAN+U can choose the wrong magnetic order, or give one to a crystal that really has none."], "caution": "The crystal's structure or ground state is in some doubt; see the notes after the results.", "values": {"has_imaginary_modes": false, "highest_frequency_cm-1": 569, "optical_frequencies_at_gamma_cm-1": [48, 55, 65, 65, 86, 86, 93, 93, 94, 180, 180, 212, 212, 221, 228, 252, 280, 280, 324, 324, 474, 495, 495, 518], "highest_longitudinal_frequency_at_gamma_cm-1": 569, "frequencies_at_zone_boundary_cm-1": {"L": [26, 54, 56, 74, 80, 82, 100, 104, 110, 115, 117, 134, 140, 152, 200, 210, 227, 256, 266, 277, 314, 340, 382, 472, 488, 505, 513], "M": [36, 40, 59, 63, 64, 75, 81, 104, 111, 111, 116, 149, 168, 178, 207, 209, 231, 258, 263, 277, 289, 325, 380, 448, 493, 515, 567], "A": [55, 55, 65, 65, 71, 83, 83, 83, 85, 85, 112, 131, 149, 149, 214, 219, 219, 231, 276, 280, 280, 342, 342, 488, 488, 514, 524]}, "dispersion_cm-1": {"(ζ, 0, 0)": {"ζ = 0": [0, 0, 0, 48, 55, 65, 77, 86, 88, 93, 94, 178, 180, 180, 212, 221, 221, 228, 252, 280, 290, 324, 324, 474, 495, 518, 568], "ζ = 1/4*": [30, 30, 45, 58, 65, 73, 78, 89, 94, 100, 103, 166, 175, 180, 211, 214, 226, 246, 255, 278, 290, 325, 349, 464, 494, 516, 568], "ζ = 1/2": [36, 40, 59, 63, 64, 75, 81, 104, 111, 111, 116, 149, 168, 178, 207, 209, 231, 258, 263, 277, 289, 325, 380, 448, 493, 515, 567]}, "(ζ, ζ, 0)": {"ζ = 0": [0, 0, 0, 48, 55, 65, 77, 86, 88, 93, 94, 178, 180, 180, 212, 221, 221, 228, 252, 280, 290, 324, 324, 474, 495, 518, 568], "ζ = 1/3*": [34, 35, 68, 69, 76, 79, 93, 101, 111, 117, 118, 124, 166, 181, 201, 231, 233, 252, 259, 282, 286, 344, 356, 445, 514, 534, 535], "ζ = 1/2": [36, 40, 59, 63, 64, 75, 81, 104, 111, 111, 116, 149, 168, 178, 207, 209, 231, 258, 263, 277, 289, 325, 380, 448, 493, 515, 567]}, "(0, 0, ζ)": {"ζ = 0": [0, 0, 0, 55, 65, 65, 66, 86, 86, 93, 93, 151, 180, 180, 212, 212, 221, 244, 266, 280, 280, 324, 324, 495, 495, 517, 537], "ζ = 1/4*": [35, 35, 58, 66, 66, 70, 81, 82, 82, 91, 91, 145, 164, 164, 217, 217, 217, 235, 274, 280, 280, 333, 333, 492, 492, 512, 533], "ζ = 1/2": [55, 55, 65, 65, 71, 83, 83, 83, 85, 85, 112, 131, 149, 149, 214, 219, 219, 231, 276, 280, 280, 342, 342, 488, 488, 514, 524]}}, "density_of_states": {"bin_width_cm-1": 40, "percent_of_modes": [5, 15, 21, 7, 4, 12, 9, 5, 5, 2, 0, 3, 9, 2, 0]}, "mean_frequency_cm-1": 214, "mean_frequency_by_element_cm-1": {"Ba": 82, "In": 63, "V": 319, "F": 243}, "debye_temperature_of_the_mean_frequency_K": 410, "widest_gap_cm-1": 63, "branch_groups": [{"branches": 14, "range_cm-1": [0, 181], "kinetic_energy_percent": {"F": 51, "In": 21, "Ba": 21}}, {"branches": 7, "range_cm-1": [199, 314], "kinetic_energy_percent": {"F": 90}}, {"branches": 2, "range_cm-1": [324, 382], "kinetic_energy_percent": {"F": 98}}, {"branches": 4, "range_cm-1": [445, 569], "kinetic_energy_percent": {"F": 65, "V": 34}}], "zero_point_energy_meV_per_atom": 39.7, "vibrational_free_energy_meV_per_atom": {"50 K": 39, "100 K": 34, "200 K": 15, "298 K": -14, "600 K": -144, "1000 K": -374}, "vibrational_entropy_J_per_K_mol_atoms": {"50 K": 4.9, "100 K": 12.3, "200 K": 24.1, "298 K": 32.5, "600 K": 48.9, "1000 K": 61.4}, "isochoric_heat_capacity_J_per_K_mol_atoms": {"50 K": 7.7, "100 K": 13.9, "200 K": 19.9, "298 K": 22.2, "600 K": 24.2, "1000 K": 24.7}, "isochoric_specific_heat_at_298_K_J_per_g_K": 0.479, "mean_on_site_force_constant_N_per_m": {"Ba": 68, "In": 37, "V": 402, "F": 87}, "rms_displacement_along_one_axis_at_298_K_Å": {"Ba": 0.12, "In": 0.168, "V": 0.098, "F": 0.145}, "rms_displacement_along_one_axis_at_0_K_Å": {"Ba": 0.043, "In": 0.054, "V": 0.043, "F": 0.073}, "rms_displacement_by_axis_at_298_K_Å": {"Ba": {"c": 0.108, "perpendicular to c": 0.126}, "In": {"c": 0.209, "perpendicular to c": 0.143}, "V": {"c": 0.112, "perpendicular to c": 0.09}, "F": {"c": 0.145, "perpendicular to c": 0.145}}}, "structure": {"cell": {"a": 5.814, "c": 4.627}, "sites": [["Ba", "1a", 0, 0, 0], ["In", "1b", "1/3", "2/3", 0.4671], ["V", "1c", "2/3", "1/3", 0.685], ["F", "3d", 0.5075, 0.4925, 0.9221], ["F", "3d", 0.8346, 0.1654, 0.4743]], "relaxed_in": "r²SCAN+U (U = 1 eV on V)", "starting_structure": "a calculated one from the Alexandria database"}, "ground_state": {"method": "r²SCAN+U", "program": "dft", "energy_above_hull_meV_per_atom": 49, "magnetic_order": "ferromagnetic", "kind_of_order_is_decided_in_this_method": false}, "notes_on_the_results": {"notes": ["The zone's boundary is listed only where a wave doubles the cell. The softest mode there has 63% of its kinetic energy on In and 31% on Ba. In moves furthest.", "The forces are those of its calculated ferromagnetic order at 0 K.", "The remaining notes are on the crystal's structure and ground state.", "The magnetic order is undecided, since the lowest states are too close to rank with confidence.", "The gap depends on the order: in r²SCAN+U and on the same k-points, another state, with opposed spins and no net moment, has a gap that is 0.10 eV wider."]}, "run_times": {"this_property": ["r²SCAN+U single point, 54 runs (spin-polarised): from 18 s (9 atoms, 216 k-points) to 56 s (18 atoms, 108 k-points) on 16 vCPUs, summing to 34 min.", "PBEsol+U single point, 5 runs (9 atoms, spin-polarised): from 7 s (48 k-points, light settings) to 19 s (384 k-points) on 4 vCPUs (AMD EPYC), summing to 51 s.", "PBEsol+U search for the lowest filling of the orbitals, 2 runs (9 atoms, 36 k-points, spin-polarised, light settings): 7 to 19 s each on 4 vCPUs (AMD EPYC).", "PBEsol+U relaxation (9 atoms, 80 k-points, spin-polarised, 8 steps): 20 s on 4 vCPUs (AMD EPYC).", "PBEsol+U single point with band energies, 2 runs (9 atoms, 384 k-points, spin-polarised): 23 s (bands at 41 k-points) and 34 s (bands at 88 k-points) on 4 vCPUs (AMD EPYC).", "PBEsol+U DFPT permittivity and Born charges with their ground state (9 atoms, 150 k-points, further k-points of its own for the field's response, spin-polarised): 23 s on 16 vCPUs (AMD EPYC).", "phonopy, phonon spectrum and thermal properties from given force constants (9 atoms): 2 s on 4 vCPUs (AMD EPYC).", "phonopy, phonon density of states from given force constants (9 atoms): 2 s on 4 vCPUs (AMD EPYC).", "phonopy, phonon dispersion from given force constants (9 atoms): 1 s on 4 vCPUs (AMD EPYC).", "Together these used 9.4 vCPU-hours."]}}